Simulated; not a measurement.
{"material": "Ca₀.₅Pb₀.₅Zr₀.₅Sn₀.₅O₃/Ba₀.₅Pb₀.₅TiO₃ on NdScO₃(001)", "family": "junctions of perovskite oxides", "design": {"substrate": "NdScO3", "face": "001", "first": "Ca0.5Pb0.5Zr0.5Sn0.5O3", "second": "Ba0.5Pb0.5TiO3"}, "junction": "Ca₀.₅Pb₀.₅Zr₀.₅Sn₀.₅O₃/Ba₀.₅Pb₀.₅TiO₃ on NdScO₃(001)", "structure": "perovskite", "substrate": "NdScO₃", "face": "(001)", "method": {"program": "dft", "version": "0.2.0 for most permittivities and relaxations of superlattices", "settings": "PAW at 520 eV. Each layer is relaxed in r²SCAN as a strained bulk crystal. Its band edges are those of a dielectric-dependent hybrid, which is PBE0 with its share of exact exchange set once to the inverse of the layer's electronic permittivity in r²SCAN. r²SCAN adds the shifts from a finer k-mesh and from spin–orbit coupling. The potentials at the atoms of an r²SCAN superlattice line up the two layers, whose middles are held while the interfaces relax, and the barriers are the mean of its two interfaces'."}, "check_against_measurements": {"summary": "The barrier for holes was compared with five measured junctions (Schafranek et al., 2011; Treske et al., 2015; Baniecki et al., 2017; Kim et al., 2019; Hoffmann et al., 2026), which are too few for a verdict. Two of the five are photoemission values that their authors think 0.3 and 0.4 eV too small, and two more junctions were left out since laboratories disagree. Its mean error was 0.58 eV in a value, more than the measured values' mean size of 0.34 eV, and 0.43 eV in a change between two junctions, which beats predicting no change (0.73 eV) only through one of the five. Two barriers calculated as 1.1 eV were measured as 0.16 and 0.30 eV, and one calculated as −0.54 eV as 0.15 eV. HSE06, which hadn't been chosen beforehand, did better on the same five, with 0.37 eV in a value and 0.16 eV in a change. The barrier for electrons did worse than predicting no change, with a mean error of 1.2 eV on six junctions, whose values were derived from valence offsets and gaps, or from tunnelling fits that their authors call underestimates (Kim et al., 2017 and 2019; Cho et al., 2021). Alloys and the gaps are unchecked.", "properties": {"barrier for holes": {"bar": "missed, with too few cases, an error in a change of 0.43 eV, against a bar of 0.35 and 0.73 for predicting no change, and an error in a value of 0.58 eV, against a bar of 0.17", "least_change_taken_as_resolved": "0.75 eV"}}, "failed": {"barrier for electrons": "an error in a change of 0.83 eV, against a bar of 0.13 and 0.27 for predicting no change"}}, "warnings": "An alloy is one small ordered cell, the interfaces are undoped, and the atoms don't vibrate. Whether a layer could be grown, or would relax its strain, separate or take another structure, is untested. Each bulk layer keeps a centre of inversion, so a ferroelectric is calculated unpolarised. The superlattice's free planes can polarise. In five junctions with a titanate, barring their moves in the plane changed the r²SCAN line-up by up to 0.05 eV. Relaxed in the DFT code's r²SCAN, eleven alloys' lattice constants lay from 0.1% below to 0.8% above the interpolated ones, so an alloy's strains can be out by that much. Two B cations in equal amounts are in rock-salt order, whose gap may be far from a random alloy's. The layers share an AO plane at one interface and a BO₂ plane at the other, and the barriers are the mean of the two. Those planes leave no charge even where the cations' valences differ, so any electron gas is left out.", "definitions": "The barrier for electrons is the second layer's conduction edge less the first's, and that for holes is the first's valence edge less the second's. Of the four methods, the last is the result, and the only one that the check against measurements speaks of. The substrate only sets the lattice in the plane. Strain is positive under tension, against a lattice that in an alloy is interpolated linearly between calculated ones.", "barriers_from_the_first_layer_into_the_second_eV": {"r²SCAN": {"electrons": -2.038, "holes": 0.436}, "HSE06": {"electrons": -1.922, "holes": 0.4}, "dielectric-dependent hybrid": {"electrons": -2.114, "holes": 0.139}, "that hybrid with spin–orbit coupling": {"electrons": -1.934, "holes": 0.137}}, "calculated_alignment": "staggered (type II)", "layers": [{"material": "Ca₀.₅Pb₀.₅Zr₀.₅Sn₀.₅O₃", "is_an_ordered_model_of_an_alloy": true, "strains_along_the_cell_vectors_in_the_plane_percent": [-0.59, -0.59], "principal_strains_in_the_plane_percent": [-0.59, -0.59], "strain_along_the_growth_percent": 0.58, "mean_bonds_A": {"Zr–O": 2.092, "Sn–O": 2.062}, "mean_B_O_B_angles_degrees": {"in the plane": 152.4, "across the plane": 152.8}, "electronic_permittivity_r2scan": 4.79, "share_of_exact_exchange": 0.209, "orbitals_of_the_edges_r2scan": {"valence": {"O 2p": 0.729, "Pb 6s": 0.261}, "conduction": {"O 2s": 0.149, "O 2p": 0.098, "Zr 5s": 0.015, "Zr 4d": 0.374, "Sn 5s": 0.233, "Pb 6p": 0.128}}, "gap_eV": {"r²SCAN": 3.497, "HSE06": 4.233, "dielectric-dependent hybrid": 4.619, "that hybrid with spin–orbit coupling": 4.412}, "structure_before_relaxing_A": {"symbols": ["O", "O", "O", "O", "O", "O", "O", "O", "O", "O", "O", "O", "Zr", "Sn", "Sn", "Zr", "Ca", "Pb", "Ca", "Pb"], "cell": [[5.683, 0.0, 0.0], [0.0, 5.683, 0.0], [0.0, 0.0, 8.113988]], "positions": [[1.278675, 1.562825, -0.202851], [4.120175, 1.278675, 0.202851], [1.562825, 4.404325, -0.202851], [4.404325, 4.120175, 0.202851], [0.284148, 0.0, 2.028497], [2.557352, 2.8415, 2.028497], [1.278675, 1.562825, 4.259845], [4.120175, 1.278675, 3.854143], [1.562825, 4.404325, 4.259845], [4.404325, 4.120175, 3.854143], [-0.284148, 0.0, 6.085491], [3.125648, 2.8415, 6.085491], [0.0, 0.0, 0.0], [2.8415, 2.8415, 0.0], [0.0, 0.0, 4.056994], [2.8415, 2.8415, 4.056994], [2.8415, 0.0, 2.028497], [0.0, 2.8415, 2.028497], [2.8415, 0.0, 6.085491], [0.0, 2.8415, 6.085491]]}, "structure_after_relaxing_A": {"symbols": ["O", "O", "O", "O", "O", "O", "O", "O", "O", "O", "O", "O", "Zr", "Sn", "Sn", "Zr", "Ca", "Pb", "Ca", "Pb"], "cell": [[5.683, 0.0, 0.0], [0.0, 5.683, 0.0], [-0.010802, -0.020163, 8.131663]], "positions": [[1.216195, 1.615058, 7.799754], [3.9693, 1.155745, 0.379925], [1.702898, 4.507092, 7.751738], [4.456003, 4.047779, 0.331909], [0.519868, -0.003062, 2.047058], [2.435316, 3.060301, 2.019851], [1.186243, 1.612712, 4.378689], [3.995668, 1.132721, 3.665319], [1.67653, 4.530116, 4.466344], [4.485955, 4.050125, 3.752974], [5.152329, -0.017101, 6.084605], [3.236881, 2.602536, 6.111812], [0.0, -0.0, 0.0], [2.8415, 2.8415, -0.0], [-0.005401, -0.010082, 4.065832], [2.836099, 2.831418, 4.065832], [2.880008, -0.218894, 2.015124], [-0.049288, 2.70699, 2.04136], [2.792189, 0.198731, 6.116539], [0.038485, 2.955847, 6.090303]]}}, {"material": "Ba₀.₅Pb₀.₅TiO₃", "is_an_ordered_model_of_an_alloy": true, "strains_along_the_cell_vectors_in_the_plane_percent": [1.37, 1.37], "principal_strains_in_the_plane_percent": [1.37, 1.37], "strain_along_the_growth_percent": -0.99, "mean_bonds_A": {"Ti–O": 1.994}, "mean_B_O_B_angles_degrees": {"in the plane": 179.3, "across the plane": 180.0}, "electronic_permittivity_r2scan": 6.76, "share_of_exact_exchange": 0.148, "orbitals_of_the_edges_r2scan": {"valence": {"O 2p": 0.758, "Pb 6s": 0.241}, "conduction": {"Ti 3d": 0.998}}, "gap_eV": {"r²SCAN": 1.895, "HSE06": 2.711, "dielectric-dependent hybrid": 2.644, "that hybrid with spin–orbit coupling": 2.615}, "structure_before_relaxing_A": {"symbols": ["O", "O", "O", "O", "O", "O", "O", "O", "O", "O", "O", "O", "Ti", "Ti", "Ti", "Ti", "Ba", "Pb", "Ba", "Pb"], "cell": [[5.683, 0.0, 0.0], [0.0, 5.683, 0.0], [0.0, 0.0, 7.864365]], "positions": [[1.278675, 1.562825, -0.196586], [4.120175, 1.278675, 0.196586], [1.562825, 4.404325, -0.196586], [4.404325, 4.120175, 0.196586], [0.284183, 0.0, 1.966091], [2.557317, 2.8415, 1.966091], [1.278675, 1.562825, 4.128769], [4.120175, 1.278675, 3.735596], [1.562825, 4.404325, 4.128769], [4.404325, 4.120175, 3.735596], [-0.284183, 0.0, 5.898274], [3.125683, 2.8415, 5.898274], [0.0, 0.0, 0.0], [2.8415, 2.8415, 0.0], [0.0, 0.0, 3.932183], [2.8415, 2.8415, 3.932183], [2.8415, 0.0, 1.966091], [0.0, 2.8415, 1.966091], [2.8415, 0.0, 5.898274], [0.0, 2.8415, 5.898274]]}, "structure_after_relaxing_A": {"symbols": ["O", "O", "O", "O", "O", "O", "O", "O", "O", "O", "O", "O", "Ti", "Ti", "Ti", "Ti", "Ba", "Pb", "Ba", "Pb"], "cell": [[5.683, 0.0, 0.0], [0.0, 5.683, 0.0], [0.0, 0.0, 7.850546]], "positions": [[1.412197, 1.429304, 7.850356], [4.270785, 1.429284, 0.000337], [1.412215, 4.253716, 7.850209], [4.270803, 4.253696, 0.00019], [0.000311, -0.000163, 1.962637], [2.841083, 2.841595, 1.962637], [1.412197, 1.429304, 3.925463], [4.270785, 1.429284, 3.924936], [1.412215, 4.253716, 3.92561], [4.270803, 4.253696, 3.925083], [5.682689, 0.000163, 5.88791], [2.841917, 2.841405, 5.88791], [-0.0, -0.0, 0.0], [2.8415, 2.8415, 0.0], [-0.0, -0.0, 3.925273], [2.8415, 2.8415, 3.925273], [2.841466, 2e-05, 1.962637], [-2.5e-05, 2.841593, 1.962637], [2.841534, -2e-05, 5.88791], [2.5e-05, 2.841407, 5.88791]]}}], "superlattice": {"thicknesses_A": {"Ba₀.₅Pb₀.₅TiO₃": 21.6, "Ca₀.₅Pb₀.₅Zr₀.₅Sn₀.₅O₃": 26.4}, "atoms_held": [1, 3, 6, 8, 11, 14, 17, 20, 23, 26, 29, 31, 34, 36, 39, 42, 45, 48, 51, 53, 56, 59, 63, 66, 70, 73, 76, 79, 82, 85, 89, 92, 95, 98, 102, 105, 108, 111, 115, 118], "structure_before_relaxing_A": {"symbols": ["O", "O", "O", "O", "O", "O", "O", "O", "O", "O", "O", "O", "O", "O", "O", "O", "O", "O", "O", "O", "O", "O", "O", "O", "O", "O", "O", "O", "O", "O", "O", "O", "O", "Ti", "Ti", "Ti", "Ti", "Ti", "Ti", "Ti", "Ti", "Ti", "Ti", "Ti", "Ba", "Ba", "Ba", "Pb", "Pb", "Pb", "Ba", "Ba", "Pb", "Pb", "Pb", "O", "O", "O", "O", "O", "O", "O", "O", "O", "O", "O", "O", "O", "O", "O", "O", "O", "O", "O", "O", "O", "O", "O", "O", "O", "O", "O", "O", "O", "O", "O", "O", "O", "O", "O", "O", "O", "O", "O", "Zr", "Zr", "Zr", "Sn", "Sn", "Sn", "Sn", "Sn", "Sn", "Sn", "Zr", "Zr", "Zr", "Ca", "Ca", "Ca", "Pb", "Pb", "Pb", "Ca", "Ca", "Ca", "Ca", "Pb", "Pb", "Pb"], "cell": [[5.683, 0.0, 0.0], [0.0, 5.683, 0.0], [-0.035107, -0.06553, 48.016906]], "positions": [[1.37709, 1.363774, 48.016716], [1.412197, 1.429304, 7.850356], [1.412197, 1.429304, 15.700902], [4.270785, 1.429284, 7.850883], [4.270785, 1.429284, 15.701429], [1.377108, 4.188186, 48.016569], [1.412215, 4.253716, 7.850209], [1.412215, 4.253716, 15.700755], [4.270803, 4.253696, 7.850736], [4.270803, 4.253696, 15.701282], [0.000311, -0.000163, 1.962637], [0.000311, -0.000163, 9.813183], [0.000311, -0.000163, 17.663729], [2.841083, 2.841595, 1.962637], [2.841083, 2.841595, 9.813183], [2.841083, 2.841595, 17.663729], [1.412197, 1.429304, 3.925463], [1.412197, 1.429304, 11.776009], [1.412197, 1.429304, 19.626555], [4.270785, 1.429284, 3.924936], [4.270785, 1.429284, 11.775482], [4.270785, 1.429284, 19.626028], [1.412215, 4.253716, 3.92561], [1.412215, 4.253716, 11.776156], [1.412215, 4.253716, 19.626702], [4.270803, 4.253696, 3.925083], [4.270803, 4.253696, 11.775629], [4.270803, 4.253696, 19.626175], [-0.000311, 0.000163, 5.88791], [-0.000311, 0.000163, 13.738456], [2.841917, 2.841405, 5.88791], [2.841917, 2.841405, 13.738456], [2.841917, 2.841405, 21.589002], [0.0, 0.0, -0.0], [0.0, 0.0, 7.850546], [0.0, 0.0, 15.701092], [2.8415, 2.8415, 7.850546], [2.8415, 2.8415, 15.701092], [0.0, 0.0, 3.925273], [0.0, 0.0, 11.775819], [0.0, 0.0, 19.626365], [2.8415, 2.8415, 3.925273], [2.8415, 2.8415, 11.775819], [2.8415, 2.8415, 19.626365], [2.841466, 2e-05, 1.962637], [2.841466, 2e-05, 9.813183], [2.841466, 2e-05, 17.663729], [-2.5e-05, 2.841593, 1.962637], [-2.5e-05, 2.841593, 9.813183], [-2.5e-05, 2.841593, 17.663729], [2.841534, -2e-05, 5.88791], [2.841534, -2e-05, 13.738456], [2.5e-05, 2.841407, 5.88791], [2.5e-05, 2.841407, 13.738456], [2.5e-05, 2.841407, 21.589002], [1.224297, 1.63018, 23.290008], [1.213495, 1.610017, 31.421671], [1.202693, 1.589854, 39.553334], [3.9666, 1.150704, 24.001842], [3.955798, 1.130541, 32.133505], [3.944996, 1.110378, 40.265168], [3.9693, 1.155745, 0.379925], [1.711, 4.522214, 23.241992], [1.700198, 4.502051, 31.373655], [1.689396, 4.481888, 39.505318], [4.453303, 4.042738, 23.953826], [4.442501, 4.022575, 32.085489], [4.431699, 4.002412, 40.217152], [4.456003, 4.047779, 0.331909], [0.517168, -0.008103, 25.668975], [0.506366, -0.028266, 33.800638], [0.495564, -0.048429, 41.932301], [2.432616, 3.05526, 25.641768], [2.421814, 3.035097, 33.773431], [2.411012, 3.014934, 41.905094], [1.183543, 1.607671, 28.000606], [1.172741, 1.587508, 36.132269], [1.161939, 1.567345, 44.263932], [3.992968, 1.12768, 27.287236], [3.982166, 1.107517, 35.418899], [3.971364, 1.087354, 43.550562], [1.67383, 4.525075, 28.088261], [1.663028, 4.504912, 36.219924], [1.652226, 4.484749, 44.351587], [4.483255, 4.045084, 27.374891], [4.472453, 4.024921, 35.506554], [4.461651, 4.004758, 43.638217], [5.160431, -0.001979, 21.574859], [5.149629, -0.022142, 29.706522], [5.138827, -0.042305, 37.838185], [5.128025, -0.062468, 45.969848], [3.234181, 2.597495, 29.733729], [3.223379, 2.577332, 37.865392], [3.212577, 2.557169, 45.997055], [-0.0027, -0.005041, 23.621917], [-0.013502, -0.025204, 31.75358], [-0.024304, -0.045367, 39.885243], [2.8388, 2.836459, 23.621917], [2.827998, 2.816296, 31.75358], [2.817196, 2.796133, 39.885243], [2.8415, 2.8415, -0.0], [-0.008101, -0.015123, 27.687749], [-0.018903, -0.035286, 35.819412], [-0.029705, -0.055449, 43.951075], [2.833399, 2.826377, 27.687749], [2.822597, 2.806214, 35.819412], [2.811795, 2.786051, 43.951075], [2.877308, 5.459065, 25.637041], [2.866506, 5.438902, 33.768704], [2.855704, 5.418739, 41.900367], [5.631012, 2.701949, 25.663277], [5.62021, 2.681786, 33.79494], [5.609408, 2.661623, 41.926603], [2.800291, 0.213853, 21.606793], [2.789489, 0.19369, 29.738456], [2.778687, 0.173527, 37.870119], [2.767885, 0.153364, 46.001782], [0.035785, 2.950806, 29.71222], [0.024983, 2.930643, 37.843883], [0.014181, 2.91048, 45.975546]]}, "structure_after_relaxing_A": {"symbols": ["O", "O", "O", "O", "O", "O", "O", "O", "O", "O", "O", "O", "O", "O", "O", "O", "O", "O", "O", "O", "O", "O", "O", "O", "O", "O", "O", "O", "O", "O", "O", "O", "O", "Ti", "Ti", "Ti", "Ti", "Ti", "Ti", "Ti", "Ti", "Ti", "Ti", "Ti", "Ba", "Ba", "Ba", "Pb", "Pb", "Pb", "Ba", "Ba", "Pb", "Pb", "Pb", "O", "O", "O", "O", "O", "O", "O", "O", "O", "O", "O", "O", "O", "O", "O", "O", "O", "O", "O", "O", "O", "O", "O", "O", "O", "O", "O", "O", "O", "O", "O", "O", "O", "O", "O", "O", "O", "O", "O", "Zr", "Zr", "Zr", "Sn", "Sn", "Sn", "Sn", "Sn", "Sn", "Sn", "Zr", "Zr", "Zr", "Ca", "Ca", "Ca", "Pb", "Pb", "Pb", "Ca", "Ca", "Ca", "Ca", "Pb", "Pb", "Pb"], "cell": [[5.683, 0.0, 0.0], [0.0, 5.683, 0.0], [-0.035107, -0.06553, 48.016906]], "positions": [[1.343976, 1.315602, 47.761488], [1.412197, 1.429304, 7.850356], [1.332038, 1.415774, 15.718895], [4.270785, 1.429284, 7.850883], [4.19898, 1.444342, 15.73245], [1.506806, 4.336884, 47.677599], [1.412215, 4.253716, 7.850209], [1.341447, 4.26616, 15.682225], [4.270803, 4.253696, 7.850736], [4.203463, 4.244827, 15.712418], [0.096805, -0.118899, 1.966581], [0.000311, -0.000163, 9.813183], [0.017111, -0.037451, 17.680859], [2.749063, 2.832008, 1.975616], [2.841083, 2.841595, 9.813183], [2.664057, 2.872733, 17.675898], [1.421945, 1.368664, 3.965571], [1.412197, 1.429304, 11.776009], [1.366659, 1.396052, 19.717275], [4.281227, 1.354292, 3.892985], [4.270785, 1.429284, 11.775482], [4.222323, 1.455041, 19.510716], [1.437437, 4.192237, 3.975925], [1.412215, 4.253716, 11.776156], [1.386371, 4.330735, 19.815932], [4.258836, 4.166767, 3.876157], [4.270803, 4.253696, 11.775629], [4.160722, 4.299619, 19.676768], [-0.021819, -0.101139, 5.890424], [-0.000311, 0.000163, 13.738456], [2.886612, 2.838441, 5.896424], [2.841917, 2.841405, 13.738456], [2.948584, 2.591279, 21.566586], [-0.053608, 0.088884, -0.131169], [-0.0, 0.0, 7.850546], [0.105629, -0.021892, 15.726172], [2.8415, 2.8415, 7.850546], [2.989123, 2.841555, 15.709375], [0.001499, 0.182159, 3.895672], [0.0, 0.0, 11.775819], [0.102755, -0.004273, 19.679056], [2.785137, 2.937971, 3.932757], [2.8415, 2.8415, 11.775819], [3.042835, 2.840289, 19.671831], [2.813521, 0.02773, 1.938097], [2.841466, 2e-05, 9.813183], [2.893367, -0.006871, 17.688371], [-0.096827, 3.117872, 2.044002], [-2.5e-05, 2.841593, 9.813183], [0.25421, 2.794693, 17.620057], [2.839626, 0.03619, 5.895898], [2.841534, -2e-05, 13.738456], [-0.057701, 3.026923, 5.926646], [2.5e-05, 2.841407, 13.738456], [0.196283, 2.816389, 21.49735], [1.143811, 1.731695, 23.468802], [1.213495, 1.610017, 31.421671], [1.205216, 1.589883, 39.557105], [3.957804, 1.129336, 23.92547], [3.955798, 1.130541, 32.133505], [3.944186, 1.111643, 40.266476], [4.243176, 1.295073, 0.076492], [1.775314, 4.574743, 23.212089], [1.700198, 4.502051, 31.373655], [1.687815, 4.481722, 39.497481], [4.494689, 4.023342, 23.830055], [4.442501, 4.022575, 32.085489], [4.430901, 4.005301, 40.211883], [4.422496, 4.183569, 0.096349], [0.507869, -0.037461, 25.668284], [0.506366, -0.028266, 33.800638], [0.492115, -0.073119, 41.922673], [2.467269, 3.095471, 25.632458], [2.421814, 3.035097, 33.773431], [2.423365, 3.026631, 41.896494], [1.186082, 1.614576, 27.97117], [1.172741, 1.587508, 36.132269], [1.150309, 1.58173, 44.206181], [3.994801, 1.13195, 27.275057], [3.982166, 1.107517, 35.418899], [3.969393, 1.058509, 43.576807], [1.669886, 4.525207, 28.096248], [1.663028, 4.504912, 36.219924], [1.67613, 4.496782, 44.346863], [4.479618, 4.058531, 27.399481], [4.472453, 4.024921, 35.506554], [4.494384, 3.98163, 43.690789], [5.362655, 0.116741, 21.553142], [5.154087, -0.00603, 29.709106], [5.138827, -0.042305, 37.838185], [5.225953, -0.11861, 45.993678], [3.23125, 2.594382, 29.732093], [3.223379, 2.577332, 37.865392], [3.149528, 2.566848, 45.963708], [0.053757, -0.021838, 23.625021], [-0.013502, -0.025204, 31.75358], [-0.02627, -0.044072, 39.879091], [2.852043, 2.835823, 23.617553], [2.827998, 2.816296, 31.75358], [2.819874, 2.798863, 39.878642], [2.848086, 2.86067, -0.068672], [-0.008023, -0.011091, 27.692973], [-0.018903, -0.035286, 35.819412], [-0.007555, -0.055273, 43.936842], [2.849466, 2.838448, 27.688342], [2.822597, 2.806214, 35.819412], [2.802326, 2.771099, 43.93372], [2.890781, 5.480962, 25.62266], [2.866506, 5.438902, 33.768704], [2.854123, 5.42347, 41.89616], [5.671143, 2.699784, 25.630279], [5.62021, 2.681786, 33.79494], [5.616915, 2.671626, 41.936088], [2.982809, 0.105449, 21.478706], [2.793202, 0.192569, 29.737943], [2.778687, 0.173527, 37.870119], [2.778835, 0.109463, 46.02377], [0.044774, 2.948775, 29.701936], [0.024983, 2.930643, 37.843883], [-0.008761, 2.980825, 46.048055]]}}, "run_times": ["r²SCAN relaxation of a strained layer in the DFT code, 4 runs (20 atoms): 48 to 178 s each on 16 vCPUs (Intel Xeon).", "r²SCAN bands and permittivity of a strained layer in the DFT code, 2 runs (20 atoms): 155 to 162 s each on 16 vCPUs (Intel Xeon).", "r²SCAN, HSE06, dielectric-dependent hybrid and spin–orbit levels of a strained layer in the DFT code, 2 runs (20 atoms): 178 to 294 s each on 16 vCPUs (AMD EPYC, Intel Xeon).", "r²SCAN relaxation of the superlattice (120 atoms): 513 s on 16 vCPUs (Intel Xeon)."]}